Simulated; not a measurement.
{"formula": "CsMgScBr6", "space_group": "P312", "property": "effective masses", "method": {"name": "r²SCAN+rVV10 without spin–orbit coupling or phonons, as the bare bands' conductivity masses, averaged over each edge's carriers at 300 K", "program": "The DFT code and BoltzTraP2 26.3.1"}, "notes": ["A carrier's mass is the harmonic mean over directions.", "The distance to the next band is the least at one k-point, among the states within 0.1 eV of the edge.", "A density-of-states mass gives the effective density of states at 300 K, and can lie under the conductivity mass where a band isn't parabolic.", "Spin–orbit coupling splits a degenerate valence top, and can make the holes' density-of-states mass lighter.", "Values are capped at 50 mₑ. A heavier mass is only rough, and the interpolation's noise can make it far too light.", "The remaining notes are on the crystal's structure and ground state.", "The gap of a halide in r²SCAN+rVV10 is typically 25 to 35% too narrow, by our tests."], "caution": "Some of these results are doubtful; see the notes after them.", "values": {"electron_mass_mₑ": 20, "electron_masses_by_direction_mₑ": {"in the ab plane": 16, "along c": 43}, "electron_density_of_states_mass_mₑ": 9.0, "effective_density_of_conduction_states_at_300_K_per_cm3": 6.8e+20, "conduction_bottom_at": "Γ", "distance_to_the_next_conduction_band_eV": 0.06, "hole_mass_mₑ": 3.3, "hole_masses_by_direction_mₑ": {"in the ab plane": 2.2, "along c": "over 50"}, "hole_density_of_states_mass_mₑ": 9.4, "effective_density_of_valence_states_at_300_K_per_cm3": 7.2e+20, "valence_top_at": "Γ", "distance_to_the_next_valence_band_eV": 0.0}, "structure": {"cell": {"a": 6.835, "c": 8.131}, "sites": [["Cs", "1a", 0, 0, 0], ["Mg", "1d", "1/3", "2/3", 0.5], ["Sc", "1f", "2/3", "1/3", 0.5], ["Br", "6l", 0.3668, 0.0017, 0.6878]], "relaxed_in": "r²SCAN+rVV10", "starting_structure": "a calculated one from the Alexandria database"}, "ground_state": {"method": "r²SCAN+rVV10", "program": "dft", "energy_above_hull_meV_per_atom": 48, "magnetic_order": "none"}, "notes_on_the_results": {"notes": ["Holes, whose edge lies at Γ: 2.25 mₑ in the ab plane and 130 along c, with a harmonic mean of 3.34. Their density-of-states mass, with all bands and valleys, is 9.38 mₑ. Two bands meet at the edge, to within 5 meV."], "on_the_method": {"known_error": "We have no test on bands as narrow as its electrons' and holes', whose masses depend strongly on the functional, and whose real carriers often hop as small polarons."}}, "run_times": {"this_property": ["r²SCAN+rVV10 single point with band energies, 2 runs (9 atoms, 48 k-points): 11 s (bands at 1 k-point) and 17 s (bands at 27 k-points) on 4 vCPUs (Intel Xeon).", "r²SCAN+rVV10 single point with band energies, 4 runs (9 atoms, 48 k-points): from 5 s (bands at 78 k-points) to 30 s (bands at 320 k-points) on 16 vCPUs, summing to 52 s.", "BoltzTraP2, band interpolation and Boltzmann transport (9 atoms, 8 bands, 206 irreducible k-points): 4 s on 4 vCPUs (AMD EPYC).", "Together these used 16 vCPU-minutes."]}}